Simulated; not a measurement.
{"what": "Modifying a surface, as before an etch: N replaced by 3 F, on bare VN(100)", "coverage": "1 exchange in the cell, which is 1.5 per nm², or 1/8 for each (1×1) cell of the unreconstructed face", "series": "The coverage changes, through 1, 2, 4 and 6 in the cell.", "method": "Plane-wave PAW DFT in our DFT code, with a smooth cutoff centred on 570 eV, a shifted 4×4 mesh, a dipole correction, and Gaussian smearing of 0.2 eV, extrapolated to zero. Slabs and gases were relaxed in r²SCAN+rVV10. RPBE and rev-vdW-DF2 are single points on the r²SCAN+rVV10 structures and lattice, and of those only rev-vdW-DF2 has dispersion. The cell keeps the untreated lattice, so a modified layer can be strained. Energies have no zero-point, thermal or spin–orbit terms, and none is a barrier. Each slab's energy had a search for lower electronic states, spin-polarised ones included. Each gas is the lowest of a few shapes, in each functional's own lowest spin, which needn't be the measured ground state.", "starting_surface": "V₃₂N₃₂, over 67.0 Å². The slab was cut from the bulk crystal, with 4 atomic layers. The lowest 2 are held at the bulk's places.", "search": "Basin hopping with short anneals, on the learned potentials PET-MAD-XS and PET-MAD-S (1.6), which have no spin, tried 3,731 structures, with the added atoms on the surface, in its bonds and beneath it. The lowest structures with other added elements were also tried here, first on a learned potential. The surface's own atoms could move, but none was added or lost beyond the exchange, which fixes only the net composition. A structure didn't count if a molecule had come off, if two like added atoms had bonded, if one lay among the held atoms, or if it stood over 6 Å above the starting top. DFT calculated 14 of them and relaxed 8, with PET-MAD-S choosing the optimiser's steps. 2 others went uncalculated, for want of time. The lowest in this cell needn't be the real surface's form, nor one that it can reach.", "known_errors": "This surface's values haven't been checked against measurements. On elemental metals, r²SCAN+rVV10 overbound 14 measured adatoms by a mean 12% of their bonds (0.41 eV), and RPBE erred by 5%. Against nine measured enthalpies of reactions among main-group gases, the bare electronic energies were off by a mean 2% (0.16 eV) in r²SCAN+rVV10, 8% in RPBE, 5% in rev-vdW-DF2 and 2% in HSE06. Against four of tungsten's fluorides, which also lack spin–orbit coupling, r²SCAN+rVV10 overbound by a mean 7% (0.9 eV). Removal energies haven't been checked against measurements, and aren't etch rates. They can jump by several eV between coverages, with how well the hole heals. Of about 1,600 whose remaining atoms another calculation also reached, a fifth were over 10% lower with the rest in its lowest known form. RPBE's removal energies can be far below the others'. In one test each on Si, TiN and HfO₂, relaxing the slabs in RPBE at its own volume raised them by 1, 5 and 19% (up to 0.65 eV), which closed under a fifth of that difference. A second search, twice as hard and from another seed, ended over 0.05 eV a cell above or below the first in 3 of 78 plain overlayers, and in 33 of 76 rebuilt layers. Those 33 differed by a median 3% of the mean reaction energy (0.04 eV), and four by over 10%. On the same structures and one k-point, VASP differed from our DFT code by a mean 0.7% in both 173 reaction energies (0.01 eV) and 100 removal energies (0.03 eV). ", "doubts": ["Some of these results are doubtful; see the notes after them."], "lowest_structure_in_r²SCAN+rVV10": "The added atoms lie on the surface, and break none of its back bonds.", "reaction_energies_eV (negative is downhill)": [{"reaction": "N(surface) + 3 HF(g) → 3 F(surface) + NH₃(g)", "mean_from_the_starting_surface": {"r²SCAN+rVV10": -2.86, "RPBE": -1.71, "rev-vdW-DF2": -2.16}, "methods_on_its_sign": "they agree"}, {"reaction": "N(surface) + 3/2 F₂(g) → 3 F(surface) + 1/2 N₂(g)", "mean_from_the_starting_surface": {"r²SCAN+rVV10": -10.3, "RPBE": -9.0, "rev-vdW-DF2": -9.45}, "methods_on_its_sign": "they agree"}], "taking_off_an_atom": {"about": "The energy to take one atom of the surface into the gas, alone or with ligands from within 5 Å. PET-MAD-S ranked up to 12 unlike atoms that have enough within that reach, mostly with only their own and the nearest others, and DFT relaxed what the easiest of those left behind. That had no further search, so each value is an upper bound on its reaction's energy in this cell. A lone atom was taken from a modified site. Bonds and moves are net changes, since a like atom can drop into the hole. Only these products were tried.", "from_this_surface": [{"leaves_as": "VF(g)", "its_unpaired_electrons_in_r²SCAN+rVV10": 4, "energy_eV": {"r²SCAN+rVV10": 5.69, "RPBE": 4.75, "rev-vdW-DF2": 6.09}, "methods_on_the_sign": "they agree", "bonds_cut": {"V–N": 4, "V–F": 1}, "its_ligands": "It had 1 of its 1 ligand already.", "atoms_tried": 8, "largest_move_of_the_rest_Å": 0.42, "doubts": ["Some of these results are doubtful; see the notes after them."], "notes_on_the_results": {"doubts": ["It's magnetic in r²SCAN+rVV10 (34.0 μB over all atoms) but hardly or not at all in rev-vdW-DF2, so that may be r²SCAN's known excess of magnetism.", "In r²SCAN+rVV10 the program warned of: unconfirmed state.", "In RPBE the program warned of: unconfirmed state.", "In rev-vdW-DF2 the program warned of: unconfirmed state."]}}, {"leaves_as": "NF₃(g)", "its_unpaired_electrons_in_r²SCAN+rVV10": 0, "energy_eV": {"r²SCAN+rVV10": 13.07, "RPBE": 9.8, "rev-vdW-DF2": 11.24}, "methods_on_the_sign": "they agree", "bonds_cut": {"V–N": 5, "V–F": 7}, "its_ligands": "It had none of its 3 ligands, and took 3 from other atoms.", "atoms_tried": 6, "largest_move_of_the_rest_Å": 0.43, "doubts": ["Some of these results are doubtful; see the notes after them."], "notes_on_the_results": {"doubts": ["It's magnetic in r²SCAN+rVV10 (35.1 μB over all atoms) but hardly or not at all in rev-vdW-DF2, so that may be r²SCAN's known excess of magnetism.", "In r²SCAN+rVV10 the program warned of: unconfirmed state.", "In RPBE the program warned of: unconfirmed state.", "In rev-vdW-DF2 the program warned of: unconfirmed state."]}}], "from_the_starting_surface": [{"leaves_as": "V(g)", "its_unpaired_electrons_in_r²SCAN+rVV10": 5, "energy_eV": {"r²SCAN+rVV10": 7.63, "RPBE": 6.79, "rev-vdW-DF2": 8.02}, "methods_on_the_sign": "they agree", "bonds_cut": {"V–N": 5}, "atoms_tried": 1, "largest_move_of_the_rest_Å": 0.19, "doubts": ["Some of these results are doubtful; see the notes after them."], "with_the_rest_in_its_lowest_known_form": {"about": "Another calculation reached a lower structure of the remaining atoms, by taking VBr₄ off the surface with added Br (4 in the cell). Getting there from this one may take several hops, which weren't calculated, or only another order of the spins.", "energy_eV": {"r²SCAN+rVV10": 7.47, "RPBE": 6.84, "rev-vdW-DF2": 8.05}, "doubts": ["Some of these results are doubtful; see the notes after them."], "notes_on_the_results": {"doubts": ["It's magnetic in r²SCAN+rVV10 (34.9 μB over all atoms) but hardly or not at all in rev-vdW-DF2, so that may be r²SCAN's known excess of magnetism.", "In r²SCAN+rVV10 the program warned of: unconfirmed state.", "In RPBE the program warned of: unconfirmed state.", "In rev-vdW-DF2 the program warned of: unconfirmed state."]}}, "notes_on_the_results": {"doubts": ["It's magnetic in r²SCAN+rVV10 (34.2 μB over all atoms) but hardly or not at all in rev-vdW-DF2, so that may be r²SCAN's known excess of magnetism.", "In r²SCAN+rVV10 the program warned of: unconfirmed state.", "In RPBE the program warned of: unconfirmed state.", "In rev-vdW-DF2 the program warned of: unconfirmed state."]}}]}, "the_modified_layer": {"about": "All in r²SCAN+rVV10, as means over each group. For the surface's own atoms, two numbers are the values before and after the modification. Bonds are judged by distance. A back bond joins two of the starting surface's atoms, other than H and terminal groups, and counts as broken once it's 25% longer or another atom has gone into it. ICOHP (more negative for a stronger covalent bond, and not a bond energy) and the bond order ICOBI come from our DFT code's own, still provisional projection, and compare only between bonds of the same elements. Bader's charges are left out where their basins are in doubt. Löwdin's depend on the projection, and show only trends.", "added_atoms": [{"atoms": "2 F, bonded to 1 V", "height_over_those_Å": 1.72, "Bader_charge_e": -0.64, "Löwdin_charge_e": -0.46, "F–V": {"length_Å": 1.781, "ICOHP_eV": -5.39, "ICOBI": 0.72}}, {"atoms": "1 F, bonded to 5 V", "height_over_those_Å": 0.4, "Bader_charge_e": -0.83, "Löwdin_charge_e": -0.56, "F–V": {"length_Å": 2.263, "range_Å": [2.18, 2.37], "ICOHP_eV": -1.28, "ICOBI": 0.12}}], "lowest_and_highest_added_atom_over_the_starting_top_Å": [-0.13, 1.77], "mean_distance_to_the_nearest_like_added_atom_Å": {"F": 2.71}, "the_surface's_atoms": [{"atoms": "3 V, bonded to 1 F of the added atoms", "rise_Å": -0.06, "Bader_charge_e": [1.67, 1.68], "change_of_Löwdin_charge_e": 0.0, "size_of_the_Hirshfeld_moment_μB": [1.08, 1.03], "back_bonds_an_atom": {"before": 5.3, "kept": 4.3, "lost_in_the_exchange": 1.0}, "kept_back_bonds": {"to": "N", "length_Å": [2.047, 1.994], "ICOHP_eV": [-3.32, -3.85], "ICOBI": [0.5, 0.591]}}, {"atoms": "2 V, bonded to 2 F of the added atoms", "rise_Å": 0.25, "Bader_charge_e": [1.71, 1.91], "change_of_Löwdin_charge_e": 0.14, "size_of_the_Hirshfeld_moment_μB": [0.89, 0.43], "back_bonds_an_atom": {"before": 5.0, "kept": 4.0, "lost_in_the_exchange": 1.0}, "kept_back_bonds": {"to": "N", "length_Å": [2.022, 2.008], "ICOHP_eV": [-3.62, -3.95], "ICOBI": [0.592, 0.646]}}], "broken_back_bonds_in_the_cell": 0, "the_cell's_net_and_summed_absolute_moments_μB": {"before": [5.45, 36.8], "after": [5.48, 35.4], "note": "19.3 of that last sum lies on the held atoms at the slab's back, and not in the modified layer."}}, "levels_eV": {"work_function_before_and_after": {"r²SCAN+rVV10": [3.64, 4.94], "RPBE": [3.5, 4.7], "rev-vdW-DF2": [4.04, 5.18]}, "its_change": {"r²SCAN+rVV10": 1.29, "RPBE": 1.19, "rev-vdW-DF2": 1.14}}, "other_structures": {"others_that_r²SCAN+rVV10_relaxed_to_within_0.01_to_0.2_eV_a_cell": 4, "some_with_other_sites_or_bonds (which needn't be the next lowest)": [{"r²SCAN+rVV10_energy_above_this_one_eV_a_cell": 0.53, "added_atoms": "1 F bonded to 1 V; 1 F bonded to 2 V; 1 F bonded to 4 V. Broken bonds of the surface's own: 2."}]}, "structure": {"about": "Relaxed in r²SCAN+rVV10, in Cartesian Å, and without its 32 deepest atoms.", "cell": [[8.183, 0.0, 0.0], [0.0, 8.183, 0.0], [0.0, 0.0, 26.0]], "added": ["F 6.02 2.03 10.11", "F 3.99 3.93 10.08", "F 4.05 1.99 8.21"], "others": ["V 6.41 1.90 8.38", "V 4.27 4.33 8.37", "N 2.09 0.05 8.36", "N 0.01 6.15 8.35", "N 4.11 6.14 8.35", "N 0.03 2.05 8.35", "N 6.11 8.18 8.32", "N 6.16 4.10 8.29", "N 2.03 4.09 8.27", "V 4.05 7.97 8.15", "V 1.86 2.12 8.15", "V 1.99 6.08 8.14", "V 8.14 4.16 8.13", "V 6.20 6.18 8.13", "V 0.06 8.15 8.13", "N 4.08 4.08 6.33", "N 6.12 2.05 6.33", "V 6.13 0.04 6.20", "N 2.05 2.05 6.20", "N 4.09 0.01 6.20", "V 2.06 0.01 6.20", "N 0.00 0.00 6.19", "V 4.09 6.11 6.19", "V 8.16 2.05 6.19", "N 2.04 6.13 6.19", "N 6.14 6.15 6.19", "N 8.17 4.10 6.18", "V 6.10 4.09 6.18", "V 0.00 6.14 6.18", "V 2.05 4.08 6.15", "V 4.11 2.06 6.03"]}, "notes_on_the_results": {"doubts": ["It's magnetic in r²SCAN+rVV10 (35.4 μB over all atoms) but hardly or not at all in rev-vdW-DF2, so that may be r²SCAN's known excess of magnetism.", "In r²SCAN+rVV10 the program warned of: unconfirmed state.", "In RPBE the program warned of: unconfirmed state.", "In rev-vdW-DF2 the program warned of: unconfirmed state.", "Of the starting surface: It's magnetic in r²SCAN+rVV10 (36.8 μB over all atoms) but hardly or not at all in rev-vdW-DF2, so that may be r²SCAN's known excess of magnetism.", "Of the starting surface: In r²SCAN+rVV10 the program warned of: unconfirmed state.", "Of the starting surface: In RPBE the program warned of: unconfirmed state.", "Of the starting surface: In rev-vdW-DF2 the program warned of: unconfirmed state."]}, "run_times": ["r²SCAN+rVV10 relaxation of the starting surface in our DFT code, with other functionals' single points (64 atoms): 5,488 s on 16 vCPUs (AMD EPYC).", "r²SCAN+rVV10 relaxations of a gas in our DFT code, with other functionals' single points, 7 runs (1 to 4 atoms): 56 to 2,830 s each on 8 vCPUs (AMD EPYC, AMD EPYC 9755).", "relaxations with the treatment undone, on the learned potential PET-MAD-S (1.6): 119 s on 32 vCPUs (Intel Xeon 6975P-C).", "r²SCAN+rVV10 relaxations of the surfaces that products leave behind, in our DFT code, with other functionals' single points, 2 runs (62 to 63 atoms): 2,286 to 7,898 s each on 32 vCPUs (AMD EPYC, AMD EPYC 9755).", "basin hopping on the learned potentials PET-MAD-XS and PET-MAD-S (1.6), 2 runs (66 atoms): 643 to 743 s each on 16 vCPUs (AMD EPYC, Intel Xeon).", "r²SCAN+rVV10 relaxations of a coverage's candidates in our DFT code, with other functionals' single points (66 atoms): 18,264 s on 32 vCPUs (Intel Xeon).", "relaxations with a learned potential, and not DFT (66 atoms): 2 s on one shared H100.", "a look for atoms to remove, on the learned potential PET-MAD-S (1.6): 25 s on 32 vCPUs (AMD EPYC 9755)."]}